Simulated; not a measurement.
{"formula": "CoPd2Ag", "space_group": "P4/mmm", "property": "relaxed structure and formation energy", "method": {"name": "r²SCAN", "program": "dft", "known_error": "On magnetic metals in our tests, it missed measured formation enthalpies by 0.08 eV per atom and volumes by 2% on average. Its competing phases and elements may have used any of our builds. Put on one zero, their energies agreed within 0.13 meV per atom in nine of ten, but about one magnetic run in fifty ended in another state."}, "notes": ["A learned potential took the relaxation's first steps, and DFT finished it. No distortion of lower symmetry was looked for, except any that an order of spins or orbitals brings, so the crystal may be unstable against one.", "The hull is built from a list of measured and predicted phases of these elements, in the same method. Most of those were relaxed by a learned potential and then loosely by DFT, which in a few left the potential's cell as it was.", "In our tests the cohesive energies of 22 transition metals missed by 0.4 eV per atom on average, and a compound carries its elements' errors in proportion.", "The states at the Fermi level are averaged over about 0.1 eV.", "The formation energy is relative to ferromagnetic fcc Co (lower in r²SCAN than its usual form), fcc Pd (ferromagnetic in r²SCAN, unlike the real metal; the moments lower that metal by about 10 meV per Pd atom) and fcc Ag.", "Our list of phases has no other structure of this formula, so none was compared.", "r²SCAN puts the magnetic metals Cr, Fe and Co too low in energy beside many of their compounds, so one that has been made can seem unstable, most of all where that element is among its competing phases. In our tests, the formation energies of CoSb, Co₂P, Zr₂Co, HfCo₂, FeGe, FeSi and Cr₃Si lay about 0.1 to 0.2 eV per atom above measured ones, but those of Pt's alloys with Cr or Fe (CrPt₃, FePt, FePt₃ and Fe₃Pt) lay about as far below.", "r²SCAN can give a metal moments that are too large, or that the real one lacks, and can choose the wrong order."], "caution": "Some of these results are doubtful; see the notes after them.", "values": {"formation_energy_eV_per_atom": -0.011, "energy_above_hull_meV_per_atom": 36, "cohesive_energy_eV_per_atom": 3.96, "band_gap_eV": 0.0, "states_at_fermi_level_per_eV_per_atom": 0.74, "unenhanced_sommerfeld_coefficient_mJ_per_K2_per_mol_of_atoms": 1.74, "density_g_per_cm3": 10.7, "volume_Å3_per_atom": 14.72, "magnetic_order": "antiferromagnetic", "kind_of_order_is_decided_in_this_method": false, "net_moment_μB_per_formula_unit": 0.0, "dimensions_of_bonding": 3, "is_polar": false, "nearest_neighbours_Å": {"Co–Pd": 2.59, "Ag–Ag": 2.8}, "neighbours": {"Co": "8 Pd at 2.59 Å and 4 Co at 2.80 Å [cuboctahedron]", "Pd": "4 Co at 2.59 Å, 4 Pd at 2.80 Å and 4 Ag at 2.87 Å [cuboctahedron]", "Ag": "4 Ag at 2.80 Å and 8 Pd at 2.87 Å [cuboctahedron]"}, "shortest_distances_of_other_pairs_Å": {"Co–Ag": 3.75}, "lowest_mixture_of_other_formulas": [{"formula": "PdAg", "space_group": "R-3m", "share_of_atoms": 0.5, "formation_energy_eV_per_atom": -0.076, "structure_is_from": "the Materials Project"}, {"formula": "CoPd2", "space_group": "I4/mmm", "share_of_atoms": 0.375, "formation_energy_eV_per_atom": -0.025, "structure_is_from": "Alexandria"}, {"formula": "Co", "share_of_atoms": 0.125}], "energy_above_that_mixture_meV_per_atom": 36}, "structure": {"cell": {"a": 2.804, "c": 7.49}, "sites": [["Co", "1a", 0, 0, 0], ["Pd", "2h", 0.5, 0.5, 0.2233], ["Ag", "1b", 0, 0, 0.5]], "relaxed_in": "r²SCAN", "before_relaxation": {"source": "a calculated one from the Alexandria database", "space_group": "P4/mmm", "cell": {"a": 2.806, "c": 7.61}, "sites": [["Co", "1a", 0, 0, 0], ["Pd", "2h", 0.5, 0.5, 0.2225], ["Ag", "1b", 0, 0, 0.5]]}}, "notes_on_the_results": {"notes": ["The magnetic order is undecided, since the lowest states are too close to rank with confidence."]}, "run_times": {"relaxation_and_ground_state": ["The learned potential PET-OMat, first guess at the structure, which DFT may not use (4 atoms): 11 s on 4 vCPUs (AMD EPYC).", "r²SCAN single point, 11 runs: from 6 s (4 atoms, 588 k-points, light settings) to 22 s (8 atoms, 400 k-points, spin-polarised, light settings) on 4 vCPUs (AMD EPYC), summing to 2.4 min.", "r²SCAN single point, 5 runs (spin-polarised): from 19 s (16 atoms, 200 k-points, light settings) to 30 s (16 atoms, 192 k-points, light settings) on 16 vCPUs (AMD EPYC), summing to 1.9 min.", "r²SCAN relaxation (4 atoms, 845 k-points, spin-polarised, 6 steps): 20 s on 4 vCPUs (AMD EPYC).", "r²SCAN relaxation, 2 runs (spin-polarised): 20 s (4 atoms, 3,468 k-points, 4 steps) and 20 s (8 atoms, 360 k-points, 6 steps) on 16 vCPUs (AMD EPYC).", "r²SCAN single point (8 atoms, 400 k-points, spin-polarised, light settings): 33 s on 4 vCPUs (AMD EPYC).", "r²SCAN single point with band energies (8 atoms, 1,734 k-points, bands at 198 k-points, spin-polarised): 34 s on 16 vCPUs (AMD EPYC).", "Together these used 64 vCPU-minutes."]}}